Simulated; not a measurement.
{"material": "amorphous SiO₂/largely crystalline HfO₂ with an oxide layer of 50% Eu and 50% Lu, at 10.9×10¹⁴ cations/cm²", "family": "thinner and thicker dipole layers between amorphous silica and largely crystalline hafnia", "design": {"dopant": "Eu", "codopant": "Lu", "share": 50, "cations": 12}, "added_cations_1e14_per_cm2": {"Eu": 5.44, "Lu": 5.44}, "method": "Learned potentials made this structure. NEP89 quenched the two films, and PET-MAD relaxed them, and then, with every mass set to 25 u, melted the middle of the stack at 5000 K, held it at 3200 K for 4.5 ps, cooled it to 1400 K in 9 ps and then to 100 K, and relaxed it. r²SCAN in VASP at 420 eV (PAW, Γ point, dipole correction) then relaxed it for up to 12 steps, towards 0.12 eV/Å. Atoms tagged 0 stayed where the potentials put them, and those tagged 2 moved as one body. A threshold shift is the vacuum step of a blank, which is the same stack with a layer of HfO₂, less this stack's. The learned potential is poor for open 4f shells, so it melted Y in place of Eu, and only the DFT relaxation tells the two apart. There Eu is trivalent, with its 4f electrons held in the core, so their levels are left out of the gap. Our DFT code has no PAW file of Eu, Gd or Yb with 4f in the core, so VASP calculated these cells. The undoped ones are our DFT code's. The blank's layer has as many cations as this one. What HSE06 adds to the blank is taken from a blank with eight. No cell was tested for whether bonds still join the silica to the hafnia.", "check_against_measurements": "At this dose the method failed its check. With La, Al and Y, mean shifts from the blank were 0.37 V off, where predicting no shift gives 0.29, though the three came out in the measured order. From the stack with no layer, which wasn't the check's zero, they were 0.20 V off. The measured values were interpolated or scaled from other doses, and the other elements and quantities are unchecked at this one. No measured shift was compared for Eu. No measured shift was compared for Lu.", "limits": "There is no silicon channel, gate metal or fixed charge, and the layer was put at the interface by hand. The potentials have no explicit long-range electrostatics. PET-MAD's energies favour large dipoles more than r²SCAN's do, so it probably exaggerates differences between layers. The slab's free faces can set its gap. The melt's height is fixed by an assumed volume for each oxide, which the added thickness mostly repeats.", "note": "This is one small glass. Its step scatters from glass to glass by 0.6 to 1.2 V, depending on the layer, so only the mean of many is a prediction. A state's shares are of its weight inside VASP's PAW spheres, and another division would give other shares.", "zero_of_the_shifts": "The blank only adds HfO₂ to HfO₂, which should shift nothing, yet its vacuum step lies 0.41 ± 0.05 V from that of the stack with no layer, for an unknown cause. So the zero of these shifts is unsure by about that much, and those from the blank were mostly more negative than the measured ones.", "threshold_shift_of_all_cells_V": {"mean": -0.545, "standard_error": 0.083, "cells": 128, "mean_from_the_stack_with_no_layer": -0.135}, "r2SCAN": {"vacuum_step_hafnia_less_silica_eV": -1.277, "slab_gap_eV": 4.254, "highest_filled_state_shares": {"O": 0.94, "Si": 0.0, "Hf": 0.0, "Eu": 0.03, "Lu": 0.03}, "lowest_empty_state_shares": {"O": 0.21, "Si": 0.0, "Hf": 0.77, "Eu": 0.02, "Lu": 0.0}, "threshold_shift_V": 0.18, "largest_force_left_eV_per_angstrom": 0.11, "dopants": {"Eu": {"effective_coordination_number": 5.75, "oxygen_bond_angstrom": 2.323, "share_of_its_oxygens_on_Si": 0.54, "share_of_its_oxygens_on_Hf": 0.43}, "Lu": {"effective_coordination_number": 5.28, "oxygen_bond_angstrom": 2.193, "share_of_its_oxygens_on_Si": 0.68, "share_of_its_oxygens_on_Hf": 0.25}}, "Si_O_Si_bridges": 36, "oxygens_on_one_Si": 24, "O_O_bonds": 0}, "structure_from_the_learned_potentials": {"cell_angstrom": [10.5, 10.5, 31.0], "elements": "O O Si O Si Si Si O O O O Si O O O O O O O Si O Si O Si O Si Si O O Si O Si O O O O O Si O O Si O Si Si O O Si O O O O Si Si O O O Si O Si O O O O O O O O Si O Si Si O O O O O Hf O O Hf Hf Hf O O Hf O O O O O Hf O O Hf Hf Hf Hf O O O O O Hf O Hf O O O Hf O O O O O O O Hf Hf Hf Hf Hf O Hf Hf O O O O O O Hf O O Hf O O O Hf O O Hf O O O Eu O Eu O Lu Lu Lu Eu O O O O O O O O Lu Lu O O O O O O O Lu Eu Eu Eu O", "tags": "101011100100100101101010100100100100001110111010000001001110011101100010112121111111211222211212121111211221211222221111112121111111211112211111111111111111111111111111111111", "positions_angstrom": [[3.335, 1.367, 10.135], [4.858, 1.587, 7.735], [4.986, 6.882, 9.613], [4.294, 5.002, 6.813], [10.159, 2.654, 12.026], [2.206, 1.25, 11.332], [0.602, 4.637, 17.073], [9.667, 4.363, 6.218], [8.791, 8.791, 8.361], [1.039, 2.391, 11.217], [9.619, 6.216, 7.881], [8.195, 3.984, 6.838], [4.216, 6.088, 10.815], [8.882, 0.385, 5.266], [7.023, 5.058, 6.482], [9.175, 0.375, 9.896], [2.601, 3.229, 6.002], [8.294, 6.833, 14.72], [1.868, 1.26, 15.709], [2.325, 1.642, 6.102], [8.521, 8.943, 16.443], [7.65, 1.052, 6.112], [5.015, 9.183, 12.388], [9.894, 7.629, 8.617], [7.838, 5.489, 10.407], [5.708, 5.776, 7.07], [1.197, 8.036, 6.342], [3.594, 4.409, 12.876], [0.794, 8.129, 7.939], [0.125, 5.529, 6.787], [5.836, 8.131, 10.149], [8.999, 10.402, 8.367], [2.305, 1.253, 7.706], [3.149, 7.002, 13.125], [0.942, 1.291, 5.36], [7.701, 0.554, 7.664], [5.988, 5.991, 8.658], [3.509, 1.893, 8.612], [7.092, 7.339, 12.217], [0.715, 8.058, 12.484], [3.182, 5.766, 12.063], [0.524, 9.231, 5.489], [6.309, 8.651, 11.628], [2.44, 10.22, 15.998], [10.492, 3.484, 13.377], [8.339, 3.732, 8.435], [9.066, 8.193, 15.042], [3.242, 3.494, 8.622], [4.696, 9.592, 7.178], [5.389, 7.23, 6.408], [7.774, 2.646, 6.059], [4.857, 0.524, 6.477], [4.173, 8.086, 7.086], [9.037, 3.224, 10.967], [3.883, 7.493, 8.58], [3.593, 0.827, 5.494], [7.871, 3.93, 9.962], [3.636, 9.513, 19.539], [0.333, 6.774, 11.606], [1.544, 5.079, 7.447], [6.196, 0.616, 5.579], [7.294, 4.831, 12.906], [2.898, 1.332, 12.794], [10.166, 7.477, 10.238], [0.556, 6.672, 5.721], [9.514, 6.039, 12.296], [1.49, 10.282, 11.338], [10.387, 0.167, 5.846], [2.803, 8.039, 6.225], [2.924, 4.26, 7.217], [7.867, 5.985, 11.948], [10.269, 0.291, 7.457], [5.298, 2.872, 22.204], [8.738, 1.029, 22.879], [6.274, 4.604, 23.91], [3.332, 2.696, 18.386], [1.999, 6.351, 24.887], [5.17, 6.345, 22.559], [1.598, 5.759, 11.458], [2.034, 6.446, 20.738], [9.524, 7.879, 20.95], [5.589, 9.862, 20.246], [5.614, 6.409, 17.944], [10.406, 2.761, 20.702], [9.684, 1.102, 24.665], [7.814, 2.764, 21.334], [10.499, 6.002, 21.078], [6.272, 1.104, 23.917], [8.47, 2.852, 25.011], [3.329, 8.102, 24.848], [7.162, 6.357, 23.292], [4.361, 2.833, 15.295], [2.867, 8.094, 21.523], [1.999, 9.848, 24.89], [4.219, 8.058, 23.018], [7.162, 2.853, 23.292], [1.992, 2.6, 19.937], [8.468, 6.346, 25.007], [8.7, 8.15, 22.878], [5.333, 1.277, 19.802], [9.04, 1.307, 16.455], [2.929, 1.245, 21.185], [9.686, 4.603, 24.652], [2.692, 10.008, 22.997], [4.661, 1.825, 16.982], [3.325, 1.1, 24.838], [0.248, 2.844, 23.948], [5.51, 4.792, 20.16], [7.162, 9.854, 23.295], [8.699, 4.504, 22.919], [2.691, 6.085, 22.923], [8.468, 9.848, 25.018], [0.247, 6.35, 23.951], [0.246, 9.848, 23.96], [6.272, 8.104, 23.919], [0.959, 4.597, 25.724], [4.246, 4.571, 23.056], [4.07, 1.198, 22.952], [7.763, 10.415, 17.652], [9.224, 4.39, 20.93], [6.325, 2.926, 19.963], [0.762, 3.316, 18.061], [9.684, 8.102, 24.66], [1.988, 9.879, 20.814], [3.327, 4.604, 24.836], [0.872, 8.066, 19.921], [3.452, 7.529, 16.566], [7.528, 10.064, 21.148], [6.516, 1.084, 16.445], [6.152, 9.43, 18.304], [6.834, 6.383, 19.544], [5.145, 9.852, 22.328], [0.959, 1.102, 25.734], [9.16, 0.87, 20.694], [7.854, 6.268, 21.376], [9.42, 10.19, 18.793], [5.693, 7.822, 20.279], [1.998, 2.849, 24.885], [0.958, 8.097, 25.732], [8.051, 4.494, 19.28], [4.371, 8.073, 18.156], [7.906, 1.674, 19.002], [3.26, 6.715, 19.184], [2.907, 2.928, 23.098], [10.388, 8.068, 17.804], [5.829, 3.331, 17.919], [2.091, 6.996, 15.133], [1.64, 4.671, 15.749], [9.828, 9.687, 11.809], [2.946, 9.192, 12.668], [7.492, 1.337, 11.128], [2.325, 2.956, 14.27], [9.383, 1.261, 12.52], [0.06, 7.677, 15.528], [10.363, 9.844, 21.301], [9.038, 9.423, 13.941], [1.328, 9.637, 17.05], [9.59, 4.492, 16.443], [0.773, 6.031, 17.853], [7.534, 3.326, 15.021], [5.786, 3.463, 13.671], [4.107, 4.839, 18.59], [1.186, 0.782, 19.474], [2.468, 9.301, 14.671], [7.502, 9.733, 11.505], [6.594, 3.032, 10.267], [6.57, 1.684, 13.009], [3.868, 10.44, 16.75], [2.636, 4.479, 20.457], [8.966, 4.856, 14.416], [7.997, 1.004, 14.5], [7.953, 3.183, 17.207], [0.416, 1.12, 17.483], [8.603, 7.526, 19.226]]}, "structure_after_r2SCAN": {"cell_angstrom": [10.5, 10.5, 31.0], "elements": "O O Si O Si Si Si O O O O Si O O O O O O O Si O Si O Si O Si Si O O Si O Si O O O O O Si O O Si O Si Si O O Si O O O O Si Si O O O Si O Si O O O O O O O O Si O Si Si O O O O O Hf O O Hf Hf Hf O O Hf O O O O O Hf O O Hf Hf Hf Hf O O O O O Hf O Hf O O O Hf O O O O O O O Hf Hf Hf Hf Hf O Hf Hf O O O O O O Hf O O Hf O O O Hf O O Hf O O O Eu O Eu O Lu Lu Lu Eu O O O O O O O O Lu Lu O O O O O O O Lu Eu Eu Eu O", "tags": "101011100100100101101010100100100100001110111010000001001110011101100010112121111111211222211212121111211221211222221111112121111111211112211111111111111111111111111111111111", "positions_angstrom": [[3.383, 1.355, 10.12], [4.858, 1.587, 7.735], [5.013, 6.908, 9.6], [4.294, 5.002, 6.813], [10.229, 2.687, 11.998], [2.254, 1.231, 11.3], [0.848, 4.663, 16.952], [9.667, 4.363, 6.218], [8.791, 8.791, 8.361], [1.156, 2.448, 11.252], [9.619, 6.216, 7.881], [8.195, 3.984, 6.838], [4.265, 6.119, 10.803], [8.882, 0.385, 5.266], [7.023, 5.058, 6.482], [9.196, 0.385, 9.885], [2.601, 3.229, 6.002], [8.417, 6.872, 14.726], [2.119, 1.253, 15.649], [2.325, 1.642, 6.102], [8.684, 9.066, 16.325], [7.65, 1.052, 6.112], [5.007, 9.156, 12.324], [9.894, 7.629, 8.617], [7.922, 5.538, 10.379], [5.708, 5.776, 7.07], [1.197, 8.036, 6.342], [3.716, 4.425, 12.821], [0.794, 8.129, 7.939], [0.125, 5.529, 6.787], [5.899, 8.147, 10.105], [8.999, 10.402, 8.367], [2.305, 1.253, 7.706], [3.216, 7.01, 13.112], [0.942, 1.291, 5.36], [7.701, 0.554, 7.664], [5.988, 5.991, 8.658], [3.509, 1.893, 8.612], [7.164, 7.401, 12.184], [0.816, 8.12, 12.406], [3.253, 5.786, 12.048], [0.524, 9.231, 5.489], [6.337, 8.685, 11.588], [2.73, 10.233, 15.954], [10.529, 3.52, 13.352], [8.339, 3.732, 8.435], [9.223, 8.229, 14.969], [3.242, 3.494, 8.622], [4.696, 9.592, 7.178], [5.389, 7.23, 6.408], [7.774, 2.646, 6.059], [4.857, 0.524, 6.477], [4.173, 8.086, 7.086], [9.126, 3.261, 10.924], [3.883, 7.493, 8.58], [3.593, 0.827, 5.494], [7.924, 3.97, 9.968], [3.967, 9.509, 19.539], [0.412, 6.807, 11.588], [1.544, 5.079, 7.447], [6.196, 0.616, 5.579], [7.391, 4.896, 12.879], [2.988, 1.202, 12.738], [10.194, 7.482, 10.227], [0.556, 6.672, 5.721], [9.591, 6.09, 12.292], [1.479, 10.307, 11.257], [10.387, 0.167, 5.846], [2.803, 8.039, 6.225], [2.924, 4.26, 7.217], [7.947, 6.05, 11.916], [10.269, 0.291, 7.457], [5.689, 2.855, 22.193], [9.144, 1.032, 22.816], [6.68, 4.589, 23.851], [3.531, 2.682, 18.35], [2.405, 6.336, 24.828], [5.57, 6.33, 22.549], [1.662, 5.77, 11.45], [2.369, 6.431, 20.753], [9.866, 7.842, 20.902], [5.955, 9.839, 20.238], [5.91, 6.346, 17.98], [10.737, 2.774, 20.68], [10.09, 1.087, 24.606], [8.175, 2.789, 21.292], [10.844, 5.958, 21.008], [6.678, 1.089, 23.859], [8.876, 2.837, 24.953], [3.734, 8.087, 24.79], [7.568, 6.342, 23.233], [4.551, 2.89, 15.244], [3.195, 8.082, 21.523], [2.405, 9.833, 24.832], [4.619, 8.039, 22.962], [7.568, 2.838, 23.234], [2.283, 2.577, 19.969], [8.874, 6.331, 24.948], [9.093, 8.109, 22.833], [5.63, 1.259, 19.955], [9.264, 1.344, 16.398], [3.217, 1.236, 21.163], [10.092, 4.588, 24.593], [3.084, 10.009, 22.951], [4.873, 1.887, 16.908], [3.73, 1.085, 24.779], [0.653, 2.829, 23.89], [5.837, 4.76, 20.204], [7.568, 9.839, 23.236], [9.098, 4.502, 22.871], [3.09, 6.054, 22.875], [8.873, 9.833, 24.959], [0.652, 6.335, 23.892], [0.652, 9.833, 23.901], [6.677, 8.089, 23.86], [1.365, 4.582, 25.666], [4.665, 4.556, 23.02], [4.454, 1.184, 22.897], [8.01, 10.472, 17.619], [9.554, 4.378, 20.874], [6.648, 2.888, 19.978], [0.949, 3.41, 18.015], [10.09, 8.087, 24.602], [2.34, 9.851, 20.788], [3.732, 4.589, 24.778], [1.208, 8.029, 19.905], [3.825, 7.602, 16.563], [7.897, 10.041, 21.111], [6.725, 1.138, 16.464], [6.446, 9.431, 18.294], [7.151, 6.346, 19.547], [5.529, 9.831, 22.306], [1.364, 1.087, 25.675], [9.569, 0.833, 20.623], [8.219, 6.242, 21.333], [9.685, 10.18, 18.72], [6.005, 7.796, 20.276], [2.404, 2.834, 24.826], [1.364, 8.082, 25.673], [8.349, 4.512, 19.246], [4.696, 8.022, 18.191], [8.177, 1.662, 18.987], [3.555, 6.67, 19.178], [3.314, 2.913, 23.06], [10.641, 8.12, 17.743], [6.03, 3.299, 17.972], [2.316, 6.974, 15.233], [1.865, 4.596, 15.639], [9.894, 9.71, 11.732], [2.958, 9.197, 12.631], [7.562, 1.378, 11.118], [2.464, 2.95, 14.153], [9.484, 1.272, 12.451], [0.228, 7.767, 15.433], [10.682, 9.787, 21.258], [9.166, 9.4, 13.811], [1.66, 9.651, 17.047], [9.827, 4.581, 16.329], [1.149, 6.115, 17.584], [7.654, 3.422, 14.988], [5.954, 3.522, 13.657], [4.408, 4.786, 18.67], [1.384, 0.791, 19.527], [2.706, 9.298, 14.647], [7.497, 9.805, 11.51], [6.651, 3.084, 10.319], [6.703, 1.754, 12.994], [4.158, 10.517, 16.67], [2.94, 4.454, 20.434], [9.076, 4.913, 14.357], [8.122, 0.922, 14.469], [8.193, 3.244, 17.167], [0.689, 1.182, 17.442], [8.895, 7.503, 19.206]]}, "run_times": ["melt and quench of 2 cells with the learned potential PET-MAD, 64 runs (174 atoms): 2,977 to 5,186 s each on 4 vCPUs (AMD EPYC, Intel Xeon).", "r²SCAN relaxation in VASP, 128 runs (174 atoms): 2,202 to 7,858 s each on 16 vCPUs (AMD EPYC, Intel Xeon).", "HSE06 single point in VASP, 4 runs (174 atoms): 1,638 to 2,605 s each on 16 vCPUs (AMD EPYC, Intel Xeon)."]}